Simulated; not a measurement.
{"formula": "Ni5Al6", "space_group": "Immm", "property": "plasma frequency and Fermi velocity", "method": {"name": "r²SCAN", "program": "The DFT code and BoltzTraP2 26.3.1", "known_error": "In our tests on 28 metals, its plasma frequencies missed the measured ones by 13% in the median and were mostly too high, most of all in the magnets Fe and FeSn, at 1.7 and 2.6 times the measured."}, "notes": ["BoltzTraP2 interpolated the bands from 1734 irreducible k-points. The sums over the Fermi surface are at 300 K, without spin–orbit coupling. The plasma frequency is Drude's, unscreened. All electrons are taken to have one mean free path λ, which isn't calculated. Correlations that make electrons heavier are left out."], "values": {"plasma_frequency_eV": 5.01, "rms_fermi_velocity_1e5_m_per_s": 5.42, "resistivity_times_mean_free_path_1e-16_ohm_m2": 11.4, "lowest_plasma_frequency_eV": 4.36, "highest_plasma_frequency_eV": 5.55, "resistivity_times_mean_free_path_along_best_axis_1e-16_ohm_m2": 9.58, "resistivity_times_mean_free_path_along_worst_axis_1e-16_ohm_m2": 14.2}, "structure": {"cell": {"a": 4, "b": 5.769, "c": 11.925}, "sites": [["Ni", "2a", 0, 0, 0], ["Ni", "4i", 0, 0, 0.326], ["Ni", "4j", 0.5, 0, 0.1666], ["Al", "4h", 0, 0.2364, 0.5], ["Al", "8l", 0, 0.2574, 0.1615]], "relaxed_in": "r²SCAN", "starting_structure": "a calculated one from the Alexandria database"}, "ground_state": {"method": "r²SCAN", "program": "dft", "energy_above_hull_meV_per_atom": 24, "magnetic_order": "none"}, "notes_on_the_results": {"notes": ["The plasma frequency is 5.55 eV along b, 5.06 along a and 4.36 along c, with a root mean square of 5.01.", "The resistivity times λ is 9.58 × 10⁻¹⁶ Ω m² along b, 11.4 along a and 14.2 along c, with a harmonic mean of 11.4."]}, "run_times": {"this_property": ["r²SCAN single point with band energies, 4 runs (11 atoms, 320 k-points): from 9 s (bands at 98 k-points) to 23 s (bands at 639 k-points) on 16 vCPUs, summing to 67 s.", "r²SCAN single point with band energies, 3 runs (11 atoms, 320 k-points, bands at 320 k-points): 17 to 59 s each on 4 vCPUs, summing to 1.8 min.", "r²SCAN single point with band energies (11 atoms, 320 k-points, bands at 867 k-points): 3 s on one H100 GPU.", "BoltzTraP2, band interpolation and Boltzmann transport, 4 runs (11 atoms, 7 bands): from 7 s (98 irreducible k-points) to 20 s (1,734 irreducible k-points) on 4 vCPUs (Intel Xeon), summing to 45 s.", "Together these used 28 vCPU-minutes and 3 s of an H100."]}}